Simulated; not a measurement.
{"formula": "LiGaZrCl6", "space_group": "P-31c", "property": "effective masses", "method": {"name": "r²SCAN+rVV10 without spin–orbit coupling or phonons, as the bare bands' conductivity masses, averaged over each edge's carriers at 300 K", "program": "The DFT code and BoltzTraP2 26.3.1", "known_error": "In our tests against HSE06 with spin–orbit coupling, r²SCAN's mean masses were 8% off for the electrons of 12 semiconductors and 13% off for the holes of nine, which were mostly too light."}, "notes": ["A carrier's mass is the harmonic mean over directions.", "The distance to the next band is the least at one k-point, among the states within 0.1 eV of the edge.", "The remaining notes are on the crystal's structure and ground state.", "The gap of a halide in r²SCAN+rVV10 is typically 25 to 35% too narrow, by our tests."], "structure": {"cell": {"a": 6.499, "c": 12.544}, "sites": [["Li", "2c", "1/3", "2/3", 0.25], ["Ga", "2b", 0, 0, 0], ["Zr", "2d", "2/3", "1/3", 0.25], ["Cl", "12i", 0.0076, 0.3723, 0.6361]], "relaxed_in": "r²SCAN+rVV10", "starting_structure": "a calculated one from the Alexandria database"}, "values": {"electron_mass_mₑ": 1.5, "electron_masses_by_direction_mₑ": {"in the ab plane": 1.7, "along c": 1.1}, "electron_density_of_states_mass_mₑ": 3.0, "effective_density_of_conduction_states_at_300_K_per_cm3": 1.3e+20, "conduction_bottom_at": "M", "distance_to_the_next_conduction_band_eV": 0.11, "hole_mass_mₑ": 0.81, "hole_masses_by_direction_mₑ": {"in the ab plane": 0.85, "along c": 0.74}, "hole_density_of_states_mass_mₑ": 0.78, "effective_density_of_valence_states_at_300_K_per_cm3": 1.7e+19, "valence_top_at": "Γ", "distance_to_the_next_valence_band_eV": 0.51}, "ground_state": {"method": "r²SCAN+rVV10", "program": "dft", "energy_above_hull_meV_per_atom": 36, "magnetic_order": "none"}, "run_times": {"this_property": ["r²SCAN+rVV10 single point with band energies, 5 runs (18 atoms, 32 k-points): from 5 s (bands at 24 k-points) to 50 s (bands at 320 k-points) on 16 vCPUs (Intel Xeon), summing to 2.0 min.", "BoltzTraP2, band interpolation and Boltzmann transport (18 atoms, 8 bands, 364 irreducible k-points): 5 s on 4 vCPUs (Intel Xeon).", "Together these used 33 vCPU-minutes."]}}